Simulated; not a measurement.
{"material": "amorphous Hf₅₅Al₂₇Si₁₈ oxide", "family": "amorphous high-κ oxides", "design": {"base": "Hf", "second": "Si", "second_percent": 18, "third": "Al", "third_percent": 27, "fourth": null, "fourth_percent": 0, "nitrogen": 0}, "nominal_atomic_percent": {"Al": 9.42, "Hf": 19.2, "O": 65.1, "Si": 6.28}, "method": "One cell of this glass, which learned potentials quenched from the melt and DFT then relaxed. One cell's values scatter about the glass's. Springs kept the hot anions from pairing. So fast a quench leaves more disorder than a real glass has, and the composition may really crystallise or unmix. VASP then calculated the cells in r²SCAN+rVV10 at one k-point, without spin. A cell counts as relaxed if no force is over 0.15 eV/Å. A learned potential proposes how the ions follow a strain or a field, and directions in which it slides are pinned. That can leave one cell's modulus a fifth too high. The moduli are Voigt's averages, an upper bound. Neighbours are counted within 1.32 times the cation's usual distance to its three nearest anions, and their means are over the cations. The mean bond length averages each kind of bond's median. The formation energy is from the elements' crystals and molecules, whose runs had their own cutoff and k-meshes, with no correction. The electrons' responses are plain r²SCAN's. The spectrum is of independent electrons on a finer mesh, with the empty bands raised by HSE06's shift. Tauc's line is fitted where α is 30,000 to 200,000 per cm, and no gap is given where it ends well below the cells' lowest transitions. The index is at 633 nm, from ε∞ in a finite field, with that spectrum's dispersion.", "check_against_measurements": {"summary": "Against measurements on dense films and bulk glasses of oxides and oxynitrides, this method's mean error, and its root-mean-square error in a change, were: density 1% low and 5% (45 cases); Young's modulus 18% low and 21% (29 cases); index 1% high and 3% (34 cases); dielectric constant κ 3% low and 37% (76 cases); Tauc gap 13% low and 23% (31 cases, and 1 with no value). Over amorphous materials of all sorts, they were 1% high and 2% for 50 bond lengths, and 1% high and 13% for 53 coordination numbers. No formation energy or thermal conductivity was compared.", "properties": {"density": {"bar": "met", "least_change_taken_as_resolved": "12%"}, "Young's modulus": {"bar": "missed, with an error in a change of 21% (23% among films), against a bar of 11% and 64% for predicting no change", "least_change_taken_as_resolved": "26%"}, "refractive index": {"bar": "missed, with an error in a change of 4.1% among films, against a bar of 3.5% and 19% for predicting no change", "least_change_taken_as_resolved": "7%"}, "dielectric constant κ": {"bar": "missed, with an error in a change of 37% (45% among films), against a bar of 15% and 90% for predicting no change", "least_change_taken_as_resolved": "57%"}, "Tauc gap": {"bar": "missed, with an error in a change of 23%, against a bar of 9% and 39% for predicting no change", "least_change_taken_as_resolved": "26%"}, "mean bond length": {"bar": "missed, with an error in a change of 2.7% among films, against a bar of 2% and 22% for predicting no change", "least_change_taken_as_resolved": "4%"}, "mean coordination number": {"bar": "missed, with an error in a change of 13% (15% among films), against a bar of 10% and 69% for predicting no change", "least_change_taken_as_resolved": "17%"}}}, "atoms_in_the_cell": {"Al": 8, "Hf": 19, "O": 64, "Si": 7}, "density_g_per_cm3": 6.845, "youngs_modulus_gpa": 135.102, "mean_coordination": 5.471, "mean_bond_length_angstrom": 1.966, "formation_energy_ev_per_atom": -3.459, "static_dielectric_constant": 12.955, "refractive_index": 1.898, "tauc_gap_ev": 6.09, "bulk_modulus_gpa": 107.062, "shear_modulus_gpa": 52.378, "electronic_dielectric_constant": 3.521, "hse06_gap_between_levels_at_gamma_ev": 5.958, "failures": [], "structure_from_the_learned_potential": {"cubic_cell_side_angstrom": 10.564, "positions_angstrom": {"Al": [[1.495, 9.433, 5.488], [5.262, 3.71, 7.139], [5.131, 0.954, 8.986], [5.415, 6.913, 5.905], [4.236, 9.621, 4.8], [5.349, 6.51, 2.822], [3.9, 9.306, 7.375], [2.74, 7.648, 2.748]], "Hf": [[10.257, 1.718, 0.39], [6.98, 4.814, 4.786], [2.098, 10.036, 10.056], [9.806, 0.839, 5.662], [2.054, 2.618, 8.68], [7.589, 5.796, 7.874], [2.172, 0.373, 2.836], [4.29, 4.875, 9.741], [9.489, 9.867, 2.612], [10.526, 5.098, 9.079], [7.13, 9.455, 6.855], [8.762, 6.835, 1.677], [7.784, 10.218, 10.413], [9.585, 3.627, 3.428], [10.101, 8.607, 7.756], [5.161, 9.867, 1.551], [6.637, 0.912, 3.844], [8.011, 2.469, 7.961], [9.949, 6.813, 4.993]], "O": [[10.289, 6.333, 0.432], [0.579, 10.366, 1.511], [9.611, 3.185, 1.577], [0.422, 10.255, 6.816], [3.649, 3.764, 8.124], [9.504, 7.9, 3.288], [8.656, 1.385, 9.531], [5.986, 10.045, 5.24], [8.281, 5.973, 5.848], [9.619, 6.661, 8.042], [6.092, 2.111, 2.366], [5.928, 0.576, 10.52], [1.563, 1.981, 1.562], [3.379, 1.102, 9.142], [8.85, 8.655, 6.07], [8.768, 0.666, 1.292], [4.741, 6.685, 10.389], [7.997, 0.807, 6.667], [7.836, 3.021, 4.169], [4.576, 2.609, 5.794], [5.403, 10.099, 7.915], [6.205, 8.77, 0.065], [8.662, 4.277, 8.772], [8.766, 5.487, 3.287], [8.775, 8.709, 0.989], [0.421, 3.293, 9.806], [6.912, 10.029, 2.499], [1.77, 6.098, 9.61], [3.784, 3.25, 2.315], [9.853, 2.543, 6.926], [3.022, 8.923, 8.777], [0.899, 4.404, 7.493], [6.706, 6.719, 1.599], [6.183, 6.857, 4.321], [2.612, 9.03, 3.902], [5.783, 5.016, 8.434], [6.512, 7.506, 7.175], [10.542, 4.763, 5.143], [1.884, 2.501, 6.491], [0.109, 2.446, 4.703], [0.57, 8.535, 9.664], [3.038, 10.215, 6.089], [5.47, 3.952, 0.459], [1.928, 7.835, 1.191], [8.372, 9.388, 8.605], [5.845, 4.692, 2.975], [0.911, 0.907, 9.418], [2.765, 3.673, 10.545], [1.341, 6.594, 3.778], [7.134, 3.849, 6.641], [0.507, 10.307, 4.179], [8.615, 0.451, 4.065], [2.602, 1.729, 4.147], [4.523, 8.093, 2.341], [1.502, 4.4, 2.428], [5.239, 5.18, 5.925], [2.652, 4.273, 4.848], [4.49, 0.129, 3.365], [3.23, 10.378, 1.123], [0.756, 7.877, 6.079], [7.518, 6.616, 9.808], [3.556, 6.02, 3.019], [4.224, 8.152, 5.991], [5.979, 2.284, 8.239]], "Si": [[0.438, 3.491, 6.152], [5.367, 3.472, 1.989], [2.24, 5.246, 3.64], [6.25, 7.162, 0.052], [3.061, 2.728, 5.301], [1.082, 7.219, 10.545], [2.394, 3.349, 1.522]]}}, "structure_relaxed_by_dft": {"cubic_cell_side_angstrom": 10.541, "positions_angstrom": {"Al": [[1.501, 9.415, 5.485], [5.249, 3.702, 7.137], [5.117, 0.956, 8.97], [5.393, 6.9, 5.89], [4.232, 9.614, 4.791], [5.335, 6.492, 2.81], [3.892, 9.293, 7.369], [2.741, 7.635, 2.759]], "Hf": [[10.218, 1.719, 0.389], [6.952, 4.801, 4.768], [2.095, 10.016, 10.044], [9.798, 0.844, 5.647], [2.026, 2.596, 8.652], [7.556, 5.777, 7.848], [2.172, 0.366, 2.825], [4.209, 4.891, 9.702], [9.468, 9.837, 2.604], [10.494, 5.086, 9.052], [7.127, 9.429, 6.836], [8.743, 6.81, 1.657], [7.769, 10.193, 10.398], [9.561, 3.634, 3.41], [10.094, 8.589, 7.754], [5.162, 9.864, 1.555], [6.643, 0.935, 3.847], [7.997, 2.464, 7.942], [9.901, 6.829, 4.996]], "O": [[10.291, 6.31, 0.415], [0.588, 10.311, 1.493], [9.572, 3.208, 1.552], [0.426, 10.234, 6.815], [3.633, 3.73, 8.096], [9.473, 7.878, 3.27], [8.634, 1.372, 9.506], [5.985, 10.033, 5.226], [8.245, 5.958, 5.838], [9.604, 6.642, 7.998], [6.069, 2.093, 2.34], [5.918, 0.579, 10.498], [1.53, 1.971, 1.571], [3.364, 1.079, 9.118], [8.84, 8.62, 6.038], [8.749, 0.672, 1.302], [4.723, 6.676, 10.378], [7.99, 0.805, 6.652], [7.815, 2.999, 4.162], [4.585, 2.604, 5.769], [5.404, 10.075, 7.906], [6.2, 8.752, 0.077], [8.643, 4.269, 8.753], [8.728, 5.479, 3.284], [8.766, 8.683, 0.972], [0.406, 3.283, 9.773], [6.918, 10.009, 2.499], [1.831, 6.049, 9.603], [3.763, 3.236, 2.311], [9.837, 2.546, 6.905], [3.016, 8.888, 8.767], [0.922, 4.387, 7.48], [6.696, 6.706, 1.603], [6.168, 6.834, 4.312], [2.612, 9.014, 3.908], [5.746, 5.017, 8.423], [6.492, 7.49, 7.161], [10.504, 4.772, 5.141], [1.88, 2.472, 6.471], [0.118, 2.454, 4.675], [0.587, 8.486, 9.627], [3.038, 10.211, 6.084], [5.421, 3.969, 0.44], [1.944, 7.825, 1.19], [8.361, 9.366, 8.581], [5.826, 4.674, 2.96], [0.89, 0.897, 9.402], [2.74, 3.637, 10.519], [1.338, 6.6, 3.777], [7.115, 3.84, 6.628], [0.508, 10.283, 4.177], [8.613, 0.461, 4.055], [2.598, 1.727, 4.13], [4.518, 8.081, 2.353], [1.479, 4.393, 2.433], [5.221, 5.171, 5.919], [2.628, 4.266, 4.857], [4.476, 0.142, 3.361], [3.237, 10.372, 1.118], [0.766, 7.861, 6.077], [7.517, 6.598, 9.792], [3.548, 5.999, 3.015], [4.216, 8.147, 5.979], [5.968, 2.281, 8.224]], "Si": [[0.449, 3.496, 6.124], [5.346, 3.461, 1.961], [2.224, 5.241, 3.645], [6.238, 7.141, 0.053], [3.062, 2.716, 5.287], [1.12, 7.183, 10.519], [2.37, 3.335, 1.523]]}}, "run_times": ["melt and quench on the learned potential PET-MAD-S 1.6 (with VASP's single points, to correct its pressure), 6 runs (98 to 103 atoms): 6,180 to 8,304 s each on 4 vCPUs (AMD EPYC, Intel Xeon).", "r²SCAN+rVV10 relaxation in VASP, 6 runs (98 to 103 atoms): 205 to 1,053 s each on 16 vCPUs (AMD EPYC, Intel Xeon).", "r²SCAN response to a field in VASP, 4 runs (98 to 103 atoms): 670 to 2,163 s each on 16 vCPUs (AMD EPYC, Intel Xeon).", "r²SCAN+rVV10 force constants in VASP, 4 runs (98 to 103 atoms): 436 to 2,237 s each on 16 vCPUs (AMD EPYC).", "r²SCAN+rVV10 elastic constants in VASP, 6 runs (98 to 103 atoms): 755 to 1,160 s each on 16 vCPUs (AMD EPYC, Intel Xeon).", "HSE06 levels in VASP, 4 runs (98 to 103 atoms): 125 to 277 s each on 16 vCPUs (AMD EPYC, Intel Xeon).", "r²SCAN optical spectrum in VASP, 4 runs (98 to 103 atoms): 457 to 801 s each on 16 vCPUs (AMD EPYC, Intel Xeon)."]}